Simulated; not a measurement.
{"formula": "PdRhTeO6", "space_group": "P-31c", "property": "plasma frequency and Fermi velocity", "method": {"name": "r²SCAN", "program": "The DFT code and BoltzTraP2 26.3.1", "known_error": "In our tests on 28 metals, its plasma frequencies missed the measured ones by 13% in the median and were mostly too high, most of all in the magnets Fe and FeSn, at 1.7 and 2.6 times the measured."}, "notes": ["BoltzTraP2 interpolated the bands from 1095 irreducible k-points. The sums over the Fermi surface are at 300 K, without spin–orbit coupling, averaged over magnetic domains. The plasma frequency is Drude's, unscreened. All electrons are taken to have one mean free path λ, which isn't calculated. Correlations that make electrons heavier are left out.", "These are the figures of the magnetic order that is given, and can change much with that order.", "The remaining notes are on the crystal's structure and ground state.", "Without a U, r²SCAN can turn an insulating oxide or halide with moments into a metal.", "r²SCAN can give a metal moments that are too large, or that the real one lacks, and can choose the wrong order."], "caution": "Some of these results are doubtful; see the notes after them.", "values": {"plasma_frequency_eV": 0.62, "rms_fermi_velocity_1e5_m_per_s": 1.23, "resistivity_times_mean_free_path_1e-16_ohm_m2": 166, "lowest_plasma_frequency_eV": 0.61, "highest_plasma_frequency_eV": 0.65, "resistivity_times_mean_free_path_along_best_axis_1e-16_ohm_m2": 153, "resistivity_times_mean_free_path_along_worst_axis_1e-16_ohm_m2": 174}, "structure": {"cell": {"a": 5.134, "c": 8.926}, "sites": [["Pd", "2b", 0, 0, 0], ["Rh", "2c", "1/3", "2/3", 0.25], ["Te", "2d", "2/3", "1/3", 0.25], ["O", "12i", 0.0071, 0.3586, 0.6299]], "relaxed_in": "r²SCAN", "starting_structure": "a calculated one from the Alexandria database"}, "ground_state": {"method": "r²SCAN", "program": "dft", "energy_above_hull_meV_per_atom": 53, "magnetic_order": "antiferromagnetic"}, "notes_on_the_results": {"notes": ["The plasma frequency is 0.61 eV in the ab plane and 0.65 along c, with a root mean square of 0.62. On their own k-mesh, these sums have 0.11 states per eV and atom at the Fermi level.", "The resistivity times λ is 174 × 10⁻¹⁶ Ω m² in the ab plane and 153 along c, with a harmonic mean of 166.", "In this method it has few carriers, whose number rests on a slight overlap of the bands, so these figures are only rough.", "The remaining notes are on the crystal's structure and ground state.", "In its magnetic order, a distortion strains the crystal by up to 2.8% and shifts atoms by up to 0.05 Å, which is averaged out in the structure that is given."]}, "run_times": {"this_property": ["r²SCAN single point with band energies, 11 runs (36 atoms, 300 k-points, spin-polarised): from 2.0 min (bands at 274 k-points) to 8.7 min (bands at 320 k-points) on 16 vCPUs, summing to 64 min.", "BoltzTraP2, band interpolation and Boltzmann transport, 4 runs (36 atoms, 20 bands): from 4 s (66 irreducible k-points) to 8 s (1,095 irreducible k-points) on 4 vCPUs (Intel Xeon), summing to 20 s.", "Together these used 17 vCPU-hours."]}}